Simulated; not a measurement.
{"formula": "MgAu2", "space_group": "Cmcm", "property": "surface energy and work function", "of": {"face": "(0 0 1)", "termination": "MgAu2, with MgAu2 at 2.09 Å beneath it as cut"}, "method": {"name": "r²SCAN on a slab", "program": "dft", "known_error": "In our r²SCAN tests, work functions were 0.2 eV too low on average and up to 0.7 (37 faces of 16 crystals), and five elements' mean surface energies within 21% of measurement; compounds' are untested."}, "notes": ["The surface stress is rough: in our test on one face of a metal, it went from 0.8 to 1.9 N/m with the mesh and the thickness.", "The cut breaks 24.0 Mg–Au (2.86 to 2.87 Å), 20.0 Au–Au (2.83 to 3.10 Å) and 4.0 Mg–Mg (3.19 Å) bonds per nm², for the two new faces together.", "The slab is bare and stoichiometric. A learned potential (PET-OMat) chose its cut and starting positions, from which r²SCAN relaxed it. A reconstruction may have been missed, and no other thickness was tried.", "The values leave out spin–orbit coupling."], "caution": "The crystal's structure or ground state is in some doubt; see the notes after the results.", "values": {"surface_energy_J_per_m2": 1.1, "work_function_eV": 4.23, "tensile_surface_stress_averaged_over_directions_N_per_m": 1.8, "outer_atoms_move_out_from_slab_middle_A": {"Mg": 0.07, "Au": -0.02}}, "structure": {"cell": {"a": 3.897, "b": 12.834, "c": 4.171}, "sites": [["Mg", "4c", 0, 0.094, 0.25], ["Au", "4c", 0, 0.4255, 0.25], ["Au", "4c", 0, 0.7533, 0.25]], "relaxed_in": "r²SCAN", "starting_structure": "a calculated one from the Alexandria database", "slab": {"atoms": 24, "thickness_A": 16.7, "surface_cell": {"a": 3.9, "b": 6.71, "gamma": 106.9}}}, "ground_state": {"method": "r²SCAN", "program": "dft", "energy_above_hull_meV_per_atom": 4, "magnetic_order": "none"}, "notes_on_the_results": {"notes": ["The remaining notes are on the crystal's structure and ground state.", "The crystal's relaxation moved far from the starting structure."]}, "run_times": {"this_property": ["The learned potential PET-OMat, first guess at the structure, which DFT may not use (6 atoms): 8 s on 4 vCPUs (AMD EPYC).", "The learned potential PET-OMat, screening and relaxations of candidate slabs, 3 runs (at most 112 atoms): from 34 s (1 face) to 3.9 min (13 faces) on 16 vCPUs, summing to 5.2 min.", "r²SCAN relaxation in a fixed cell, 4 runs (cell with vacuum): from 8 s (12 atoms, 90 k-points, 4 steps) to 1.7 min (30 atoms, 35 k-points, 6 steps) on 16 vCPUs, summing to 3.1 min.", "r²SCAN single point, 7 runs: from 13 s (12 atoms, 1,100 k-points) to 1.8 min (30 atoms, 70 k-points, cell with vacuum) on 16 vCPUs, summing to 4.6 min.", "r²SCAN single point (12 atoms, 182 k-points, cell with vacuum): 54 s on 4 vCPUs (Intel Xeon).", "Together these used 3.5 vCPU-hours.", "These runs were for 4 cuts of its faces together."]}}